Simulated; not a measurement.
{"formula": "V3SiC", "space_group": "Pnma", "property": "surface energy and work function", "of": {"face": "(0 0 1)", "terminations": ["V, with C at 0.56 Å, V at 1.13 Å and V at 1.23 Å beneath it as cut", "Si, with V at 0.39 Å beneath it as cut"]}, "method": {"name": "r²SCAN on a slab", "program": "dft", "known_error": "In our r²SCAN tests, work functions were 0.2 eV too low on average and up to 0.7 (37 faces of 16 crystals), and five elements' mean surface energies within 21% of measurement; compounds' are untested."}, "notes": ["The surface stress is rough: in our test on one face of a metal, it went from 0.8 to 1.9 N/m with the mesh and the thickness.", "The cut breaks 29.4 V–V (2.82 to 2.90 Å), 24.5 V–Si (2.48 to 2.77 Å) and 4.9 V–C (1.97 Å) bonds per nm², for the two new faces together.", "The slab's two sides differ, so its energy and stress are their means, and any pair of numbers is in the order of the terminations.", "The slab is bare and stoichiometric. A learned potential (PET-OMat) chose its cut and starting positions, from which r²SCAN relaxed it, with its middle held. A reconstruction may have been missed, and no other thickness was tried."], "values": {"mean_surface_energy_J_per_m2": 2.76, "work_function_eV": [4.01, 4.49], "mean_tensile_surface_stress_averaged_over_directions_N_per_m": 2.0, "outer_atoms_move_out_from_slab_middle_A": [{"V": -0.09}, {"Si": 0.05}]}, "structure": {"cell": {"a": 6.778, "b": 3.014, "c": 11.146}, "sites": [["V", "4c", 0.0246, 0.25, 0.1057], ["V", "4c", 0.161, 0.25, 0.5042], ["V", "4c", 0.2982, 0.25, 0.7906], ["Si", "4c", 0.4171, 0.25, 0.1742], ["C", "4c", 0.1567, 0.25, 0.945]], "relaxed_in": "r²SCAN", "starting_structure": "a guess, made by putting other elements into another crystal's structure, and relaxing or resizing it with learned potentials", "slab": {"atoms": 20, "thickness_A": 11.1, "surface_cell": {"a": 3.01, "b": 6.78, "gamma": 90.0}}}, "ground_state": {"method": "r²SCAN", "program": "dft", "energy_above_hull_meV_per_atom": 0, "magnetic_order": "none"}, "run_times": {"this_property": ["The learned potential PET-OMat, first guess at the structure, which DFT may not use (20 atoms): 10 s on 4 vCPUs (AMD EPYC).", "The learned potential PET-OMat, screening and relaxations of candidate slabs, 4 runs: from 49 s (at most 112 atoms, 1 face) to 3.5 min (at most 112 atoms, 12 faces) on 16 vCPUs (AMD EPYC), summing to 7.3 min.", "r²SCAN relaxation in a fixed cell, 3 runs (cell with vacuum): from 24 s (20 atoms, 72 k-points, 5 steps) to 61 s (60 atoms, 36 k-points, 6 steps) on 16 vCPUs (AMD EPYC), summing to 2.4 min.", "r²SCAN single point, 6 runs: from 23 s (20 atoms, 144 k-points, cell with vacuum) to 59 s (60 atoms, 72 k-points, cell with vacuum) on 16 vCPUs (AMD EPYC), summing to 3.4 min.", "Together these used 3.5 vCPU-hours.", "These runs were for 3 cuts of its faces together."]}}